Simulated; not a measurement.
{"formula": "YPdIn2", "space_group": "Cmcm", "property": "optical response and colour of a metal", "method": {"name": "r²SCAN", "program": "dft", "known_error": "In our tests on 21 metals, its reflectance near 633 nm missed the measured one by 4 percentage points in the median, but by 19 to 28 in copper, TiN and AuAl₂, and in an earlier test by 38 in VN."}, "notes": ["The spectrum is that of independent particles, without local fields or spin–orbit coupling. The free electrons' damping isn't calculated, but taken as 0.1 eV. The transitions between bands are smeared by 0.1 eV, and their lifetimes, which would smooth peaks and dips, are left out.", "A reflectance is a flat surface's at normal incidence, and the colour is that of its mirror reflection in daylight. They and ε are means over polarisations. The film is free-standing and has that mean ε, and the sunlight is AM1.5G. The sphere is far smaller than the wavelength, and a value for a range is a mean over photon energy.", "The lowest plasmon is taken as the first energy at which ε₁ rises through zero with an ε₂ under 2, or under 5 if that zero is sharp. The strongest peak of energy loss can lie far higher. Over 8 eV ε₁ often grazes zero, so the plasmon can be many eV wide, and another zero could have counted. Its energy hasn't been tested against measurement."], "values": {"unscreened_plasma_energy_of_free_electrons_eV": 3.85, "least_unscreened_plasma_energy_over_polarisations_eV": 3.28, "polarisation_of_plasmon_and_onset": "along a", "lowest_plasmon_eV": 12.27, "interband_onset_eV": null, "reflectance_percent": {"450 nm": 52, "550 nm": 51, "633 nm": 56, "650 nm": 57}, "permittivity_at_633_nm": {"ε1": -3.2, "ε2": 19}, "interband_ε2": {"0.5 eV": 43, "0.75 eV": 32, "1 eV": 35, "1.25 eV": 23, "1.5 eV": 23, "2 eV": 18, "3 eV": 11, "5 eV": 7.2}, "plasmonic_quality_−ε1/ε2_at_633_nm": 0.17, "colour_CIELAB": {"L*": 77, "a*": 2, "b*": 1, "C*": 2}, "sunlight_absorbed_by_an_opaque_piece_percent": 43, "daylight_through_a_10_nm_film_percent": 26, "width_of_hyperbolic_range_eV": 0.0, "absorption_of_a_small_sphere_in_water_um2_per_um3": {"400 to 700 nm": 17, "700 to 1350 nm": 5.5}, "mean_interband_ε2_from_800_to_2500_nm": 30}, "structure": {"cell": {"a": 4.507, "b": 10.574, "c": 7.388}, "sites": [["Y", "4c", 0, 0.0746, 0.25], ["Pd", "4c", 0, 0.792, 0.25], ["In", "8f", 0, 0.3625, 0.0492]], "relaxed_in": "r²SCAN", "starting_structure": "a calculated one from the Alexandria database"}, "ground_state": {"method": "r²SCAN", "program": "dft", "energy_above_hull_meV_per_atom": 8, "magnetic_order": "none"}, "notes_on_the_results": {"notes": ["The free electrons' plasma energy is 3.85 eV (4.4 along a, 3.8 along b and 3.3 along c). The plasmon is given for light polarised along a, where the crystal conducts best. That polarisation's ε₁ first rises through zero at 1.19 eV, but with an ε₂ of 14 that is too damped to count as a plasmon. The lowest zero that is sharp, or has little loss, is the plasmon at 12.27 eV.", "For light polarised along a, the ε₂ of the transitions between bands is already over 1 at 0.3 eV, the lowest energy that is looked at, so no onset is given. A clear window, in which it stays under 1 just above the plasmon, is looked for only where the plasmon lies under 5 eV.", "At 633 nm, depending on the polarisation, it reflects 54% along a, 60% along b and 52% along c, a contrast of 8 points.", "The absorption of a small sphere of it in water has no strong, clear peak between 0.5 and 5 eV, but rises to 71 μm² per μm³ by 5 eV. The sphere's plasmon needs ε₁ near −3.5 and a small ε₂.", "From 2.10 eV to 4.36 eV, ε₁ is negative for one polarisation and positive for another, and that is the widest of several such stretches. But to count as hyperbolic it has to be larger in size than ε₂ in both, and no such range is 0.05 eV wide. Within that stretch it comes nearest at 3.19 eV, where ε is 3.4 + 9.1i along a, −2.9 + 7.4i along b and −0.63 + 17i along c.", "The remaining notes are on the crystal's structure and ground state.", "The crystal lies 8 meV per atom above another structure of this formula, one built by analogy with a form of TbPdIn₂, in space group I4mm."]}, "run_times": {"this_property": ["r²SCAN single point with independent-particle optics (8 atoms, 320 k-points, 80-point k-mesh for the optics, 127 bands, k·p interpolation between the k-points): 88 s on 4 vCPUs (AMD EPYC)."]}}